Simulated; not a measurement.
{"conductor": "Al3Sc (L12)", "boundary": "Σ11 (113)[1-10] symmetric tilt boundary", "disorientation_deg": 50.5, "guest": "O as an interstitial", "series": ["The resistance that guests add to the Σ11 (113)[1-10] symmetric tilt boundary of Al3Sc (L12)", "The resistance that O adds to conductors' grain boundaries"], "method": "Landauer transmission at zero bias between two semi-infinite perfect crystals, from plane-wave PAW DFT in our DFT code, in r²SCAN, PBEsol and LAK (the meta-GGA of Lebeda, Aschebrock and Kümmel), all on one structure. The junction's potential comes from a slab of 157 atoms, with about 15 Å or more of each crystal, k-points that span 38 Å or more, a Gaussian smearing of 0.1 eV and no search for lower electronic states. Each crystal's potential comes from a bulk run of its own. The plane waves fade out smoothly around 540 eV in r²SCAN, 510 eV in PBEsol and 570 eV in LAK. The conductance per area, G, is averaged over the electrons' energies at 300 K, with the atoms at rest, and is summed over 710 inequivalent k-points in r²SCAN, which the program refined. With G₁ and G₂ the perfect crystals' ballistic conductances, the specific resistance is 1/G − (1/G₁ + 1/G₂)/2, a formula that takes the arriving electrons' directions to be randomised. 1 fΩ m² is 10⁻¹⁵ Ω m². Those sizes and methods are of the cell with 1.81 guests per nm². The clean boundary has the same cutoffs, in its own repeat.", "structure_found_by": "The clean boundary is flat, ordered and at 0 K. 1,468 trials on interatomic potentials, ranked by the learned potential PET-MAD, proposed its forms, at the crystal's own composition. r²SCAN relaxed the best in a periodic bicrystal, whose boundaries are about 14 Å apart, and this is the lowest that ended soundly, or the simplest that ties with it. It was then set between two perfect crystals at r²SCAN's lattice, which were held at the offset of that bicrystal's grains, and r²SCAN relaxed the 19 Å between them again, in a slab with about 7 Å or more of each. At 0.9 guests per nm², a learned potential proposed the guest's sites, r²SCAN relaxed 6 of them, and the lowest sound one was taken. Each denser cell starts from that site in a smaller repeat, with no new search, so it needn't be the lowest form at its coverage, and whether it would form wasn't calculated. Every cell was relaxed as a bicrystal with guests at one of its two boundaries, whose grains could part and slide, and then between perfect crystals as the clean one was. The guests are an ordered array, and not a random one. The dilute guest had no moment over 0.1 μB, so no cell has spin.", "tests": "On 15 ordered grain boundaries in 11 conductors, 25 Å of each crystal in the slab changed the resistance by at most 0.5%. Relaxing a region about 10 Å thicker around each of those boundaries changed its resistance by at most 2%. As a second code, SIESTA with TBtrans repeated 200 of our smaller ordered boundaries in PBEsol, on the same structures and by the same formula. Of those, 95 had a guest, and 183 were drawn at random. It gave no result on 2 more. Our DFT code's whole resistance differed from SIESTA's by a median 1.3%, and by at most 20%. In seven null tests, in which the guest was the host's own atom in a shaken supercell, the resistance came within 1.5% of the clean boundary's, and our margin for a real change is twice that. Without the refined run, what the guests add in the main method moved by a median 0.2% of the clean boundary's resistance, and by at most 3%, in 51 cells of 19 cases. A null test at copper's coherent twin was then 3.6% off, so without that run the margin is 7% at a boundary that reflects under a tenth.", "lab_check": "We found no usable measurement of what a known amount of an impurity adds to a boundary's resistance. On elemental metals' clean boundaries this method missed its lab check, as in earlier studies, since real polycrystals resisted up to several times as much.", "the_dilute_site": {"about": "In r²SCAN, PBEsol and RPBE, on r²SCAN's structures, scaled to each method's lattice, at a fixed length and at 0 K. A negative energy favours the boundary over the guest's lowest such site in the bulk. In 20 tests, twice the area moved such an energy by about 0.04 eV on average (3 to 6% of the mean size), and by 0.2 eV at most. The lab check above isn't of these energies.", "sort": "an added atom", "distance_from_the_boundary's_plane_A": 0.0, "segregation_energy_eV": {"r²SCAN": -1.13, "PBEsol": -1.04, "RPBE": -0.98}}, "by_coverage": [{"guests_per_nm2": 0.9, "guests'_spacing_along_their_rows_and_between_those_A": [10.0, 11.1], "doubts": ["Some of these results are doubtful; see the notes after them."], "results": {"r²SCAN": {"specific_resistance_fOhm_m2": 1.73, "conductance_per_fOhm_m2": 0.2872, "perfect_crystal's_ballistic_conductance_per_fOhm_m2": 0.572, "percent_of_channels_reflected": 49.8, "program's_estimate_of_the_k_sum's_error_in_the_conductance_percent": 0.6}, "PBEsol": {"specific_resistance_fOhm_m2": 1.71, "conductance_per_fOhm_m2": 0.2901, "perfect_crystal's_ballistic_conductance_per_fOhm_m2": 0.575, "percent_of_channels_reflected": 49.5, "program's_estimate_of_the_k_sum's_error_in_the_conductance_percent": 0.6}, "LAK": {"specific_resistance_fOhm_m2": 1.77, "conductance_per_fOhm_m2": 0.2842, "perfect_crystal's_ballistic_conductance_per_fOhm_m2": 0.571, "percent_of_channels_reflected": 50.2, "program's_estimate_of_the_k_sum's_error_in_the_conductance_percent": 0.6}}, "clean_boundary's_specific_resistance_fOhm_m2": {"r²SCAN": 1.74, "PBEsol": 1.71, "LAK": 1.78}, "added_resistance_fOhm_m2": {"r²SCAN": 0.0, "PBEsol": -0.01, "LAK": -0.01}, "added_as_percent_of_the_clean": {"r²SCAN": 0, "PBEsol": 0, "LAK": -1}, "agreement": "The change is within our margin of 3% in every method.", "in_r²SCAN": {"guest's_neighbours_within_1.25_times_its_shortest_bonds_A": {"Al": [1.83, 1.83], "Sc": [2.12, 2.12]}, "widening_over_the_clean_boundary_A": 0.05, "grains'_slide_from_the_start_A": 0.0, "largest_change_in_a_distance_under_3.5_A_from_the_start_A": 0.01, "guest's_Bader_charge_e": -1.75}, "notes_on_the_results": {"doubts": ["In r²SCAN and PBEsol and LAK this cell or the clean one lacks the second, refined self-consistent run, so their difference is less sure."]}}, {"guests_per_nm2": 1.81, "guests'_spacing_along_their_rows_and_between_those_A": [5.8, 9.6], "doubts": ["Some of these results are doubtful; see the notes after them."], "results": {"r²SCAN": {"specific_resistance_fOhm_m2": 1.74, "conductance_per_fOhm_m2": 0.2871, "perfect_crystal's_ballistic_conductance_per_fOhm_m2": 0.572, "percent_of_channels_reflected": 49.8, "program's_estimate_of_the_k_sum's_error_in_the_conductance_percent": 0.6}, "PBEsol": {"specific_resistance_fOhm_m2": 1.68, "conductance_per_fOhm_m2": 0.2926, "perfect_crystal's_ballistic_conductance_per_fOhm_m2": 0.575, "percent_of_channels_reflected": 49.1, "program's_estimate_of_the_k_sum's_error_in_the_conductance_percent": 0.7}, "LAK": {"specific_resistance_fOhm_m2": 1.78, "conductance_per_fOhm_m2": 0.2832, "perfect_crystal's_ballistic_conductance_per_fOhm_m2": 0.57, "percent_of_channels_reflected": 50.3, "program's_estimate_of_the_k_sum's_error_in_the_conductance_percent": 0.6}}, "clean_boundary's_specific_resistance_fOhm_m2": {"r²SCAN": 1.74, "PBEsol": 1.71, "LAK": 1.78}, "added_resistance_fOhm_m2": {"r²SCAN": 0.0, "PBEsol": -0.03, "LAK": 0.0}, "added_as_percent_of_the_clean": {"r²SCAN": 0, "PBEsol": -2, "LAK": 0}, "agreement": "The change is within our margin of 3% in every method.", "in_r²SCAN": {"guest's_neighbours_within_1.25_times_its_shortest_bonds_A": {"Al": [1.82, 1.82], "Sc": [2.11, 2.11]}, "widening_over_the_clean_boundary_A": 0.11, "grains'_slide_from_the_start_A": 0.0, "largest_change_in_a_distance_under_3.5_A_from_the_start_A": 0.1, "guest's_Bader_charge_e": -1.76}, "notes_on_the_results": {"doubts": ["In r²SCAN and PBEsol and LAK this cell or the clean one lacks the second, refined self-consistent run, so their difference is less sure."]}}], "the_boundary": {"about": "In r²SCAN, for the clean boundary in the periodic bicrystal. A bond joins unlike atoms within 3.61 Å. An atom is disturbed if its neighbours lie, as a root mean square, over a tenth of the shortest bond from their places in either grain.", "lattice_constants_A": [4.087, 4.087, 4.087], "energy_J_m2": 0.538, "excess_volume_A3_per_A2": 0.29, "repeat's_area_A2": 55.4, "the_boundary's_plane_is": "a mirror", "disturbed_atoms_per_nm2": 21.7, "net_bonds_missing_per_nm2": 7.2, "shortest_distances_A": {"bicrystal": {"Al–Al": 2.71, "Al–Sc": 2.82, "Sc–Sc": 2.94}, "bulk": {"Al–Al": 2.89, "Al–Sc": 2.89, "Sc–Sc": 4.09}}}, "structure_at_1.81_guests_per_nm2": {"guest's_place_among_the_atoms_between_counted_from_0": 32, "repeat_in_the_plane_A": [[5.7793, 0.0, 0.0], [2.8897, 9.584, 0.0]], "lower_crystal": {"fills_the_heights_below_A": 4.455, "vectors_A": [[5.7793, 0.0, 0.0], [2.8897, 9.584, 0.0], [2.8897, 2.6138, 1.2322]], "atoms_A": [["Sc", 1.445, 3.048, 3.839], ["Al", 0.0, 3.484, 6.304], ["Al", 2.89, 3.484, 6.304], ["Al", 1.445, 5.662, 5.071]]}, "atoms_between_A": [["Al", 2.891, 0.868, 5.072], ["Al", 5.779, 0.868, 5.072], ["Al", 7.225, 5.656, 5.083], ["Sc", 4.335, 5.656, 5.081], ["Al", 5.779, 3.481, 6.316], ["Al", 2.89, 3.481, 6.316], ["Al", 4.335, 8.269, 6.299], ["Sc", 7.225, 8.271, 6.302], ["Sc", 1.445, 1.298, 7.531], ["Al", 4.335, 1.301, 7.539], ["Al", 5.78, 6.089, 7.547], ["Al", 2.89, 6.089, 7.547], ["Al", 2.894, 8.695, 8.762], ["Al", 5.776, 8.695, 8.762], ["Al", 1.445, 3.915, 8.794], ["Sc", 4.335, 3.915, 8.825], ["Al", 5.792, 1.735, 9.99], ["Al", 2.878, 1.735, 9.99], ["Sc", 7.225, 6.518, 10.002], ["Al", 4.335, 6.529, 10.048], ["Al", 7.225, 9.11, 11.15], ["Sc", 4.335, 9.165, 11.245], ["Al", 5.796, 4.402, 11.307], ["Al", 2.875, 4.402, 11.307], ["Sc", 4.335, 2.211, 12.366], ["Al", 1.446, 2.19, 12.465], ["Al", 2.892, 7.008, 12.516], ["Al", 5.778, 7.008, 12.515], ["Al", 3.038, 9.46, 13.897], ["Al", 4.335, 4.865, 13.897], ["Sc", 1.446, 4.724, 13.897], ["Al", 5.633, 9.46, 13.897], ["O", 4.335, 0.761, 13.897], ["Al", 5.778, 7.008, 15.278], ["Al", 2.892, 7.008, 15.279], ["Al", 1.446, 2.19, 15.33], ["Sc", 4.336, 2.211, 15.428], ["Al", 2.875, 4.402, 16.488], ["Al", 5.796, 4.402, 16.487], ["Sc", 4.335, 9.165, 16.549], ["Al", 7.225, 9.11, 16.644], ["Al", 4.335, 6.529, 17.746], ["Sc", 7.225, 6.518, 17.792], ["Al", 2.879, 1.734, 17.804], ["Al", 5.792, 1.734, 17.804], ["Sc", 4.335, 3.915, 18.969], ["Al", 1.446, 3.915, 19.0], ["Al", 2.894, 8.695, 19.032], ["Al", 5.777, 8.695, 19.032], ["Al", 5.78, 6.089, 20.247], ["Al", 2.89, 6.089, 20.247], ["Al", 4.335, 1.3, 20.255], ["Sc", 1.446, 1.298, 20.263], ["Al", 5.78, 3.48, 21.478], ["Al", 2.891, 3.48, 21.478], ["Al", 4.335, 8.268, 21.495], ["Sc", 7.225, 8.271, 21.492], ["Al", 2.891, 0.868, 22.722], ["Al", 5.779, 0.868, 22.722], ["Al", 7.225, 5.656, 22.711], ["Sc", 4.335, 5.655, 22.713]], "upper_crystal": {"fills_the_heights_above_A": 23.339, "vectors_A": [[-5.7793, 0.0, 0.0], [-2.8897, -9.584, 0.0], [-2.8897, -2.6138, 1.2322]], "atoms_A": [["Sc", 1.446, 1.305, 20.258], ["Al", 2.891, 0.87, 22.723], ["Al", 0.001, 0.87, 22.723], ["Al", 1.446, -1.308, 21.49]]}}, "run_times": ["r²SCAN relaxation between two leads, in our DFT code (108 atoms): 16 s on one H200.", "r²SCAN relaxation of a bicrystal and its third vector, in our DFT code, 4 runs (88 to 177 atoms): 17 to 345 s each on 32 vCPUs (AMD EPYC, AMD EPYC 9755, Intel Xeon).", "r²SCAN relaxation between two leads, in our DFT code, 2 runs (109 to 217 atoms): 68 to 780 s each on 32 vCPUs (AMD EPYC, Intel Xeon).", "r²SCAN transmission in our DFT code (313 atoms): 561 s on one H100.", "PBEsol transmission in our DFT code (313 atoms): 450 s on one H100.", "LAK transmission in our DFT code (313 atoms): 585 s on one H100.", "r²SCAN transmission in our DFT code, 2 runs (156 to 157 atoms): 2,287 to 4,529 s each on 32 vCPUs (AMD EPYC 9755, Intel Xeon).", "PBEsol transmission in our DFT code, 2 runs (156 to 157 atoms): 1,662 to 6,730 s each on 32 vCPUs (Intel Xeon).", "LAK transmission in our DFT code, 2 runs (156 to 157 atoms): 2,196 to 4,389 s each on 32 vCPUs (AMD EPYC 9755)."]}